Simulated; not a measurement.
{"formula": "Y2RhPt3Ga4", "space_group": "P-4m2", "property": "electric field gradients and quadrupole couplings", "method": {"name": "r²SCAN", "program": "dft", "known_error": "These runs use's own PAW data, which differ from the ground state's."}, "notes": ["The gradients are for atoms at rest. Vzz is the tensor's principal value of largest size. A coupling is the size of eQVzz/h, for the isotope's tabulated quadrupole moment Q (Stone, IAEA, INDC(NDS)-0833, 2021). A site's number counts its element's sites in the structure's order.", "Spin–orbit coupling is left out, which can move the gradients at and beside Pt. In our tests it moved some heavy elements' by next to nothing, and Bi's in Bi₂Se₃ by over half."], "caution": "Some of these results are doubtful; see the notes after them.", "values": {"sites": {"Y": {"Vzz_1e21_V_per_m2": 3.15, "asymmetry": 0.09}, "Rh": {"Vzz_1e21_V_per_m2": 3.02, "asymmetry": 0.0}, "Pt1": {"Vzz_1e21_V_per_m2": 14.5, "asymmetry": 0.0, "Vzz_axis": "along c"}, "Pt2": {"Vzz_1e21_V_per_m2": -3.49, "asymmetry": 0.29, "Vzz_axis": "along c (towards a neighbouring Ga)"}, "Ga1": {"Vzz_1e21_V_per_m2": -2.7, "asymmetry": 0.0, "isotope": "69Ga", "quadrupole_coupling_size_MHz": 11.2, "highest_NQR_line_MHz": 5.58}, "Ga2": {"Vzz_1e21_V_per_m2": -2.51, "asymmetry": 0.0, "isotope": "69Ga", "quadrupole_coupling_size_MHz": 10.4, "highest_NQR_line_MHz": 5.2}, "Ga3": {"Vzz_1e21_V_per_m2": -3.94, "asymmetry": 0.02, "isotope": "69Ga", "quadrupole_coupling_size_MHz": 16.3, "highest_NQR_line_MHz": 8.15}}}, "structure": {"cell": {"a": 4.163, "c": 10.476}, "sites": [["Y", "2g", 0, 0.5, 0.2459], ["Rh", "1a", 0, 0, 0], ["Pt", "1b", 0.5, 0.5, 0], ["Pt", "2g", 0, 0.5, 0.6378], ["Ga", "1c", 0.5, 0.5, 0.5], ["Ga", "1d", 0, 0, 0.5], ["Ga", "2g", 0, 0.5, 0.8713]], "relaxed_in": "r²SCAN", "starting_structure": "a calculated one from the Alexandria database"}, "ground_state": {"method": "r²SCAN", "program": "dft", "energy_above_hull_meV_per_atom": 11, "magnetic_order": "none"}, "notes_on_the_results": {"notes": ["At Pt2, a coarser mesh of k-points changes the gradient by 6%.", "By Löwdin's projections in the DFT code, Pt1's d orbitals hold 8.96 electrons, and dxy + dx²−y² − (dxz + dyz)/2 − dz² is −0.06, with z along the axis of Vzz; Pt2's d orbitals hold 9.01 electrons, and dxy + dx²−y² − (dxz + dyz)/2 − dz² is +0.01, with z along the axis of Vzz. These counts move charge from anions to cations, so they compare only between sites with like neighbours, and to about 0.03 electron. A positive imbalance makes Vzz more positive, but uneven p orbitals, which aren't counted, often outweigh it.", "The gradient at Pt1 and Pt2 is what is left of large parts that cancel.", "At Y, Rh, Ga1, Ga2 and Ga3, a coarser mesh of k-points may change the gradient by up to a quarter, or by 0.04 × 10²¹ V/m² where it is small.", "We haven't compared a gradient at Pt1 and Pt2 with measurement, so the known error doesn't cover it."]}, "run_times": {"this_property": ["r²SCAN single point with electric field gradients (10 atoms, 2,250 k-points): 2.9 min on 4 vCPUs (Intel Xeon).", "r²SCAN single point with electric field gradients on a coarser k-mesh as a check (10 atoms, 968 k-points): 41 s on 4 vCPUs (Intel Xeon).", "r²SCAN single point (10 atoms, 486 k-points): 41 s on 4 vCPUs (AMD EPYC).", "Together these used 17 vCPU-minutes."]}}